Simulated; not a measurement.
{"formula": "Nb7S8", "space_group": "P3m1", "property": "surface energy and work function", "of": {"face": "(0 0 0 1)", "terminations": ["S, with 3 Nb at 1.86 Å beneath it as cut", "3 S, with 4 Nb at 1.69 Å beneath it as cut"]}, "method": {"name": "r²SCAN on a slab", "program": "dft", "known_error": "In our r²SCAN tests, work functions were 0.2 eV too low on average and up to 0.7 (37 faces of 16 crystals), and five elements' mean surface energies within 21% of measurement; compounds' are untested."}, "notes": ["The surface stress is rough: in our test on one face of a metal, it went from 0.8 to 1.9 N/m with the mesh and the thickness.", "The cut isn't flat, but goes round some atoms.", "The cut breaks 22.6 Nb–S (2.62 to 2.63 Å) and 7.5 Nb–Nb (3.25 Å) bonds per nm², for the two new faces together.", "The slab's two sides differ, so its energy and stress are their means, and any pair of numbers is in the order of the terminations.", "The slab is bare and stoichiometric. A learned potential (PET-OMat) chose its cut and starting positions, from which r²SCAN relaxed it, with its middle held. A reconstruction may have been missed, and no other thickness was tried."], "caution": "The crystal's structure or ground state is in some doubt; see the notes after the results.", "values": {"mean_surface_energy_J_per_m2": 1.21, "work_function_eV": [4.49, 5.27], "mean_tensile_surface_stress_averaged_over_directions_N_per_m": 0.3, "outer_atoms_move_out_from_slab_middle_A": [{"S": -0.2}, {"S": -0.14}]}, "structure": {"cell": {"a": 6.782, "c": 6.372}, "sites": [["Nb", "1a", 0, 0, 0], ["Nb", "3d", 0.473, 0.527, 0.4922], ["Nb", "3d", 0.526, 0.474, 0.9913], ["S", "1b", "1/3", "2/3", 0.2005], ["S", "1c", "2/3", "1/3", 0.6973], ["S", "3d", 0.1636, 0.8364, 0.7522], ["S", "3d", 0.8376, 0.1624, 0.259]], "relaxed_in": "r²SCAN", "starting_structure": "a calculated one from the Materials Project", "slab": {"atoms": 30, "thickness_A": 12.7, "surface_cell": {"a": 6.78, "b": 6.78, "gamma": 120.0}}}, "ground_state": {"method": "r²SCAN", "program": "dft", "energy_above_hull_meV_per_atom": 54, "magnetic_order": "none", "kind_of_order_is_decided_in_this_method": false}, "notes_on_the_results": {"notes": ["The remaining notes are on the crystal's structure and ground state.", "The magnetic order is undecided, since the lowest states are too close to rank with confidence."]}, "run_times": {"this_property": ["The learned potential PET-OMat, first guess at the structure, which DFT may not use (15 atoms): 9 s on 4 vCPUs (AMD EPYC).", "The learned potential PET-OMat, screening and relaxations of candidate slabs, 3 runs (at most 112 atoms): from 2.5 min to 3.4 min (both of those: 1 face) on 16 vCPUs, summing to 8.6 min.", "r²SCAN relaxation in a fixed cell, 4 runs (36 k-points, cell with vacuum): from 39 s (30 atoms, 5 steps) to 2.1 min (45 atoms, 10 steps) on 16 vCPUs (AMD EPYC), summing to 5.1 min.", "r²SCAN single point (45 atoms, 64 k-points, cell with vacuum): 5 s on one H100 GPU.", "r²SCAN single point, 4 runs: from 14 s (15 atoms, 704 k-points) to 58 s (15 atoms, 1,024 k-points) on 16 vCPUs, summing to 2.1 min.", "r²SCAN single point, 2 runs: 2.7 min (15 atoms, 864 k-points) and 4.3 min (45 atoms, 64 k-points, cell with vacuum) on 4 vCPUs.", "Together these used 4.7 vCPU-hours and 5 s of an H100.", "These runs were for 4 cuts of its faces together."]}}